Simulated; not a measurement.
{"formula": "CaNb2O6", "space_group": "C2/m", "property": "large polarons", "method": {"name": "r²SCAN, by Fröhlich's model and Feynman's solution of it, from the band masses, the Born charges and the vibrations at Γ", "program": "dft", "known_error": "In our tests on six simple semiconductors and halides, the electrons' coupling lay within 20% of the value that follows from measurements in five (listed by Devreese, arXiv:cond-mat/0004497) and was half of it in CuCl (whose measured phonon we took from memory), and holes, edges of d or f bands and compounds of Pb, Bi or Po weren't tested."}, "notes": ["Masses are in electron masses, at the polar phonons' energy from each band edge, and α is the Fröhlich coupling. The model leaves out short-range forces, which can trap a carrier whatever its α.", "Here k is in the reciprocal vectors of the cell that is given.", "The remaining notes are on the crystal's structure and ground state.", "In a wide-gap oxide of Ti, V, Nb, Ta, Mo or W, the gap in r²SCAN is typically 0 to 15% below the measured edge of absorption, by our tests."], "caution": "The crystal's structure or ground state is in some doubt; see the notes after the results.", "structure": {"cell": {"a": 9.989, "b": 3.816, "c": 7.229, "beta": 115.85}, "sites": [["Ca", "2a", 0, 0, 0], ["Nb", "4i", 0.18, 0, 0.6304], ["O", "4i", 0.0182, 0, 0.6888], ["O", "4i", 0.2993, 0, 0.432], ["O", "4i", 0.3377, 0, 0.8803]], "relaxed_in": "r²SCAN", "starting_structure": "a guess, made by putting other elements into another crystal's structure, and relaxing or resizing it with learned potentials"}, "values": {"electron_frohlich_coupling": 3.22, "electron_polaron_binding_meV": 246, "electron_polaron_mass_m_e": 3.2, "hole_frohlich_coupling": 3.67, "hole_polaron_binding_meV": 298, "hole_polaron_mass_m_e": null, "mean_longitudinal_polar_phonon_meV": 75}, "ground_state": {"method": "r²SCAN", "program": "dft", "energy_above_hull_meV_per_atom": 16, "magnetic_order": "none"}, "notes_on_the_results": {"notes": ["ε∞ is 3.96 and ε₀ is 15.0, and 1/ε∞ − 1/ε₀, as a mean over directions, is 0.184. The longitudinal polar modes that screen most lie between 40 and 110 meV.", "Electrons, at the zone-boundary point k = (1, 0, 0): the conductivity mass is 1.3, and α uses ⟨√m⟩² = 1.6. Summed over the polar modes, α is 3.22, and with a mean phonon of 73 meV the length √(ħ/2mω) is 5.8 Å. The polaron is bound by 246 meV, and its mass is 3.2. With the band's anisotropy, the coupling adds to the polaron's mass, to first order, as α = 4.04 would in a round band. By direction and band, the masses run from about 0.60 to 5.9 or more, so one mass stands for them only roughly. So heavy a carrier, with so short a length, may really be a small polaron, which this model doesn't describe.", "Holes, at a point near k = (1, 0.07, 0): the conductivity mass is 1.8, and α uses ⟨√m⟩² = 2.2. Summed over the polar modes, α is 3.67, and with a mean phonon of 77 meV the length √(ħ/2mω) is 4.8 Å. The polaron is bound by 298 meV, and its mass is 6.1. With the band's anisotropy, the coupling adds to the polaron's mass, to first order, as α = 5.03 would in a round band. By direction and band, the masses run from about 0.82 to 24 or more, so one mass stands for them only roughly. So heavy a carrier, with so short a length, may really be a small polaron, which this model doesn't describe. The band is no ellipsoid, and by a rough estimate its warping could change the polaron's mass by over a fifth. So the polaron's mass counts as no value. Another valley at a point near k = (0, 0.49, 0.5), 0.15 eV further from the gap, is left out.", "Each band within 0.12 eV of an edge is calculated out to 0.4 Å⁻¹ from it, and interpolated smoothly between the calculated directions. The conductivity mass is from the carriers' mean squared speed in those bands, by Boltzmann's weights. Their kT is set to two fifths of the phonons' energy, so that a parabolic band's current would be carried at that energy.", "For the coupling and the range of masses, a band is taken as a parabola in each direction, which understates α and the polaron's mass where it flattens further out. Where it doesn't reach the phonons' energy, the parabola is fitted where it comes nearest to that, and is rough. In the coupling, a split-off band counts by its Boltzmann factor at 300 K, or is left out if it's over 0.04 eV away and flat in some direction. A polaron's mass is the conductivity mass times the factor that Feynman's whole solution gives for the ellipsoid that best fits its band.", "The remaining notes are on the crystal's structure and ground state.", "The crystal's relaxation moved far from the starting structure.", "The crystal lies 16 meV per atom above another structure of this formula, a measured one (COD 9000191) in space group Pbcn."]}, "run_times": {"this_property": ["r²SCAN DFPT Γ-point phonons, permittivity and Born charges with their ground state (9 atoms, 72 k-points, further k-points of its own for the field's response): 13 s on 16 vCPUs (AMD EPYC).", "r²SCAN single point with band energies, 5 runs (9 atoms, 72 k-points): from 5 s (bands at 1 k-point) to 10 s (bands at 105 k-points) on 4 vCPUs (Intel Xeon), summing to 38 s.", "r²SCAN single point with band energies (9 atoms, 72 k-points, bands at 197 k-points): 5 s on 16 vCPUs (AMD EPYC).", "r²SCAN single point with band energies (9 atoms, 72 k-points, bands at 197 k-points): 11 s on 4 vCPUs (Intel Xeon).", "Together these used 8.1 vCPU-minutes."]}}